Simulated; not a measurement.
{"formula": "Ti12RhAl3", "space_group": "P4/mmm", "property": "electric field gradients and quadrupole couplings", "method": {"name": "r²SCAN", "program": "dft", "known_error": "In our tests on 74 crystals, none a known magnet or with a U, 83 quadrupole couplings lay typically 10% from the measured ones, but small ones can be far off, and in four salts with nearly degenerate d orbitals Fe's Mössbauer splittings were mostly 1.6 to 3 times too large."}, "notes": ["The gradients are for atoms at rest. Vzz is the tensor's principal value of largest size. A coupling is the size of eQVzz/h, for the isotope's tabulated quadrupole moment Q (Stone, IAEA, INDC(NDS)-0833, 2021). A site's number counts its element's sites in the structure's order.", "The gradients are those of the magnetic state, whose order, uneven filling of the orbitals or slight distortion can give a site a gradient or an asymmetry that the structure's symmetry forbids. Where it makes a site's atoms differ, the largest is given. An NQR line leaves out the hyperfine field of that order, which would split it."], "caution": "Some of these results are doubtful; see the notes after them.", "structure": {"cell": {"a": 3.982, "c": 16.532}, "sites": [["Ti", "1a", 0, 0, 0], ["Ti", "1b", 0, 0, 0.5], ["Ti", "2g", 0, 0, 0.2485], ["Ti", "4i", 0, 0.5, 0.125], ["Ti", "4i", 0, 0.5, 0.3761], ["Rh", "1c", 0.5, 0.5, 0], ["Al", "1d", 0.5, 0.5, 0.5], ["Al", "2h", 0.5, 0.5, 0.249]], "relaxed_in": "r²SCAN", "starting_structure": "a calculated one from the Alexandria database"}, "values": {"sites": {"Ti1": {"Vzz_1e21_V_per_m2": 0.8, "asymmetry": 0.0, "isotope": "49Ti", "quadrupole_coupling_size_MHz": 4.76, "highest_NQR_line_MHz": 1.02}, "Ti2": {"Vzz_1e21_V_per_m2": -1.5, "asymmetry": 0.0, "isotope": "49Ti", "quadrupole_coupling_size_MHz": 8.93, "highest_NQR_line_MHz": 1.91}, "Ti3": {"Vzz_1e21_V_per_m2": -1.97, "asymmetry": 0.0, "isotope": "49Ti", "quadrupole_coupling_size_MHz": 11.8, "highest_NQR_line_MHz": 2.53}, "Ti4": {"Vzz_1e21_V_per_m2": -0.56, "asymmetry": 0.69, "isotope": "49Ti", "quadrupole_coupling_size_MHz": 3.35, "highest_NQR_line_MHz": 0.682}, "Ti5": {"Vzz_1e21_V_per_m2": 1.05, "asymmetry": 0.81, "isotope": "49Ti", "quadrupole_coupling_size_MHz": 6.27, "highest_NQR_line_MHz": 1.25}, "Rh": {"Vzz_1e21_V_per_m2": -3.47, "asymmetry": 0.0}, "Al1": {"Vzz_1e21_V_per_m2": 0.0}, "Al2": {"Vzz_1e21_V_per_m2": -0.16, "asymmetry": 0.0, "Vzz_axis": "along c", "isotope": "27Al", "quadrupole_coupling_size_MHz": 0.553, "highest_NQR_line_MHz": 0.166}}}, "ground_state": {"method": "r²SCAN", "program": "dft", "energy_above_hull_meV_per_atom": 82, "magnetic_order": "antiferromagnetic", "kind_of_order_is_decided_in_this_method": false}, "notes_on_the_results": {"notes": ["By Löwdin's projections, Al2's p orbital along the axis of Vzz holds 0.98 electrons, and the two across it 0.94 each on average. These counts move charge from anions to cations, so they compare only between sites with like neighbours, and to about 0.03 electron. In our tests an imbalance of under 0.2 electron followed the gradient poorly.", "At Al1, Vzz is under 0.005 in size, and is counted as zero.", "At Ti1, Ti2, Ti3, Ti4, Ti5 and Rh, a coarser mesh of k-points may change the gradient by up to a quarter, or by 0.04 × 10²¹ V/m² where it is small.", "Where the asymmetry is near 1, Vzz's sign and axis say little.", "The remaining notes are on the crystal's structure and ground state.", "The magnetic order is undecided, since the lowest states are too close to rank with confidence. DFT often gives a metal weak moments that the real one lacks, so this one's may not be real."]}, "run_times": {"this_property": ["r²SCAN single point with electric field gradients, 2 runs (16 atoms, spin-polarised): 2.0 min (324 k-points) and 3.9 min (768 k-points) on 16 vCPUs (Intel Xeon).", "r²SCAN single point (16 atoms, 864 k-points, spin-polarised): 4.5 min on 16 vCPUs (Intel Xeon).", "Together these used 2.8 vCPU-hours."]}}